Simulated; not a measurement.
{"formula": "Lu3BiSn4O14", "space_group": "R-3m", "property": "spin–orbit splittings at the band edges", "method": {"name": "r²SCAN with spin–orbit coupling", "program": "dft", "known_error": "In our tests on 11 semiconductors with no atom heavier than tellurium, r²SCAN's split-off energies were typically 5% under the measured ones (in Carrier and Wei, arXiv:cond-mat/0403409), while its gaps are usually too narrow, and its spin splittings have had only one test against measurement (Sakano et al., arXiv:1205.3005)."}, "notes": ["The bands, and so the gap, were made self-consistent with spin–orbit coupling, with no atom moved.", "The crystal has an inversion, which with time reversal keeps every level twofold, so no band's spins are split.", "r²SCAN puts lutetium's filled 4f level too high, so it may form the valence top here or mix into it, where a real crystal's doesn't.", "Coordinates of k are in the reciprocal axes of the conventional cell."], "structure": {"cell": {"a": 7.355, "c": 17.91}, "sites": [["Lu", "9d", 0.5, 0, 0.5], ["Bi", "3a", 0, 0, 0], ["Sn", "3b", 0, 0, 0.5], ["Sn", "9e", 0.5, 0, 0], ["O", "6c", 0, 0, 0.1311], ["O", "18h", 0.1393, 0.8607, 0.6983], ["O", "18h", 0.1417, 0.8583, 0.4461]], "relaxed_in": "r²SCAN", "starting_structure": "a guess, made by putting other elements into another crystal's structure, and relaxing or resizing it with learned potentials"}, "values": {"r²SCAN_gap_without_the_coupling_eV": 3.58, "r²SCAN_gap_with_the_coupling_eV": 3.54, "valence_top_at": "zone-boundary point k = (0, 0, 1.5)", "conduction_bottom_at": "Γ", "valence_spin_splitting_meV": 0, "valence_spin_splitting_coefficient_α_eV_Å": 0, "conduction_spin_splitting_meV": 0, "conduction_spin_splitting_coefficient_α_eV_Å": 0}, "ground_state": {"method": "r²SCAN", "program": "dft", "energy_above_hull_meV_per_atom": 7, "magnetic_order": "none"}, "notes_on_the_results": {"notes": ["Without the coupling, neither edge is a threefold level that lies clear of the other bands, so no split-off energy is given.", "The remaining notes are on the crystal's structure and ground state.", "Without spin–orbit coupling, a wide gap in r²SCAN of an oxide of Bi is typically within about 10% of the measured edge of absorption."]}, "run_times": {"this_property": ["r²SCAN+SOC single point with band energies (22 atoms, 50 k-points, with a search for the band edges over many further k-points): 31 s on 16 vCPUs (Intel Xeon)."]}}